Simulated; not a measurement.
{"fragment": "SiHI", "formula": "SiHI", "face": "PtSi(011)", "about": "Part of a network of reactions for the thermal atomic layer deposition of PtSi on itself. The slab was cut from the crystal at rev-vdW-DF2's lattice (a = 5.657, b = 3.626, c = 5.967 Å), and is 8.2 Å thick, with its lowest 50% of atoms held and Si outermost. In rev-vdW-DF2 it had the lowest surface energy of 37 endings of 9 low-index faces that aren't polar, each in its smallest cell, at chemical potentials midway between those of the film's equilibria with its two neighbouring solids. In rev-vdW-DF2's tests of this slab with Cl, CO and an adatom, a finer k-mesh than the energies' moved an energy of adsorption by up to 0.02 eV (1.4%), and more held layers by 0.11 eV (9.7%), where the percentages are of those energies' mean size.", "method": "Plane-wave PAW DFT. rev-vdW-DF2 made the structures and vibrations, from starts that learned potentials proposed, and r²SCAN+rVV10, optB88-vdW and RPBE are single points on those structures. optB88-vdW is close kin to rev-vdW-DF2, so their agreement shows little, and RPBE has no dispersion, so it binds large fragments too weakly. A star marks what is adsorbed. Each fragment is alone in its cell on a clean face, where a film that grows is crowded and rough. Energies are electronic, with no zero-point energy unless they say so. The slab is Pt48Si48, with its lowest 48 atoms held, in a cell of 1.58 nm² by 25 Å, with a dipole correction. Its k-mesh is 2×2 shifted for structures and 2×2 shifted for energies, which are extrapolated from a Gaussian smearing of 0.2 eV. Each energy had a search for lower electronic states. rev-vdW-DF2's also tested for a magnet, and the other methods have spin only where it found one. Free molecules and solids were relaxed in rev-vdW-DF2 too, in cells and meshes of their own, and each method has one cutoff for them and the slab. Atoms count as bonded within 1.22 times the sum of their covalent radii plus 0.1 Å, and hollows of different stacking aren't told apart. Wavenumbers are with the slab held still, so by the reduced mass the stretch of a bond to one of its atoms is too low, by up to about half where that atom is much the lighter.", "search": "The learned potential PET-MAD relaxed 40 starts, which were made by docking it at random sites. It then tried 16 changes to the lowest. Another learned potential relaxed 96 more starts. DFT relaxed 5 of the proposed structures.", "known_errors": ["Against 9 binding energies of H, O and small molecules on Ru, Rh and Ir, derived from measurements, the mean absolute error was 0.33 eV (29% of the mean size) in rev-vdW-DF2, 0.49 (43%) in r²SCAN+rVV10, 0.33 (29%) in optB88-vdW and 0.29 (25%) in RPBE. In rev-vdW-DF2, all of them were too strong. RPBE's error is mostly that of NH₃ and two alkanes, which it binds too weakly or not at all. In rev-vdW-DF2, 7 differences between them of over 0.2 eV (0.61 on average) were 25% off, and 100% had the right sign. So rev-vdW-DF2 missed our pass mark (0.2 eV and 25%, with differences under 50% off and 85% right in sign). Trends between faces are barely tested. No measured case had a halogen, a precursor or a large ligand, or was on Mo or a compound.", "A random 75 early fragments were searched again, about three times as hard and from another seed. In rev-vdW-DF2 that found a state over 0.1 eV lower (3% of a mean formation energy) in 6 of them, by at most 0.8 eV. The larger ones among them had had about 50 to 65 starts on PET-MAD, where later ones have 112."], "first_starts_that_became_something_else_on_PET-MAD": {"SiH* + I*": 8, "SiI* + H*": 1}, "formation_energy_eV": {"reaction": "SiH4(g) + HI(g) → SiHI* + 2 H2(g)", "rev-vdW-DF2": -1.47, "r²SCAN+rVV10": -1.5, "optB88-vdW": -1.46, "RPBE": -0.8, "range": "0.70 eV, 54% of their mean size (0.04 eV without RPBE)", "signs": "agree"}, "in_rev-vdW-DF2": {"bonded": "Si to 2 Pt and 1 Si", "bonds_to_the_slab_Å": {"Si1–Si(s)": [2.44], "Si1–Pt(s)": [2.48, 2.92]}, "own_bonds_Å": {"Si1–H2": 1.5, "Si1–I3": 2.53}, "bader_charge_e": 0.26, "bader_charges_e": {"Si1": 1.34, "H2": -0.62, "I3": -0.46}, "work_function_eV": {"clean": 5.07, "with_it": 5.21}, "d_band_centre_of_the_bonded_atoms_when_clean_eV": -3.4, "largest_move_of_a_slab_atom_Å": 0.3, "wavenumbers_cm-1": "23 33 68 228 245 312 568 686 2099", "poses_and_their_eV_above_it_on_the_structures_mesh": [["Si to 2 Pt and 1 Si", 0.0], ["Si to 1 Pt and 1 Si; I to 1 Si", 0.02], ["Si to 1 Pt and 1 Si", 0.04], ["Si to 2 Si", 0.11]], "structure_Å": "Si1 0.00 0.00 1.12; H2 0.29 1.16 2.02; I3 -0.18 -1.94 2.74; Pt(s) -0.31 1.64 -1.28; Pt(s) 1.66 -0.41 -0.67; Si(s) -2.13 0.36 -0.02"}, "run_times": ["a search for a fragment's poses with the learned potential PET-MAD (99 atoms): 207 s on 16 vCPUs (AMD EPYC).", "relaxations with a learned potential, and not DFT (99 atoms): 7 s on one shared H100.", "rev-vdW-DF2 relaxation of a slab, 6 runs (96 to 99 atoms): 43 to 310 s each on 16 vCPUs (AMD EPYC, Intel Xeon).", "rev-vdW-DF2 single point on a slab, with a search for lower electronic states, 4 runs (96 to 99 atoms): 25 to 391 s each on 16 vCPUs (AMD EPYC, Intel Xeon).", "r²SCAN+rVV10 single point on a slab, with a search for lower electronic states, 2 runs (96 to 99 atoms): 137 to 228 s each on 16 vCPUs (AMD EPYC, Intel Xeon).", "optB88-vdW single point on a slab, with a search for lower electronic states, 2 runs (96 to 99 atoms): 42 to 51 s each on 16 vCPUs (AMD EPYC).", "RPBE single point on a slab, with a search for lower electronic states, 2 runs (96 to 99 atoms): 25 to 33 s each on 16 vCPUs (AMD EPYC).", "rev-vdW-DF2 force constants of an adsorbate by finite differences in the DFT code (99 atoms): 335 s on 16 vCPUs (AMD EPYC)."]}